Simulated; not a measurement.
{"formula": "Ca5Ir2Zn5", "space_group": "C2/m", "property": "Bader charges", "method": {"name": "r²SCAN, with Bader's analysis of the density", "program": "our DFT code", "known_error": "In our tests on over 100 crystals, our DFT code's and VASP's mean charges of an element differed by 0.01 e in the median, and by about 0.3 e at most, in perchlorates, where our DFT code's match a calculation with all the electrons."}, "notes": ["Sites are numbered by element in the order of the structure's list, and are given only where an element's atoms differ by 0.05 e or more.", "A Bader charge is not an oxidation state: in a salt it's usually smaller, and in an alloy it also counts how the atoms share the space.", "Our own script averages the atoms' charges, and gives any maximum of the density on a bond between two like atoms of a non-metal or metalloid to those atoms.", "Electrons between the atoms, as in an electride, count as an atom's unless the density has a maximum there.", "The values leave out spin–orbit coupling."], "values": {"mean_charges_e": {"Ca": 1.35, "Ir": -1.74, "Zn": -0.65}, "charges_of_unlike_sites_e": {"Ca1": 1.39, "Ca2": 1.34, "Ca3": 1.33, "Zn1": -0.79, "Zn2": -0.35, "Zn3": -0.89}, "mean_basin_volumes_Å3": {"Ca": 15.2, "Ir": 31.4, "Zn": 28.3}}, "structure": {"cell": {"a": 15.506, "b": 4.165, "c": 11.461, "beta": 130.87}, "sites": [["Ca", "2a", 0, 0, 0], ["Ca", "4i", 0.2969, 0, 0.4195], ["Ca", "4i", 0.3818, 0, 0.181], ["Ir", "4i", 0.3913, 0, 0.7448], ["Zn", "2c", 0, 0, 0.5], ["Zn", "4i", 0.0634, 0, 0.326], ["Zn", "4i", 0.2862, 0, 0.8371]], "relaxed_in": "r²SCAN", "starting_structure": "a calculated one from the Alexandria database"}, "ground_state": {"method": "r²SCAN", "program": "our DFT code", "energy_above_hull_meV_per_atom": 79, "magnetic_order": "none"}, "run_times": {"this_property": ["Our DFT code, r²SCAN single point with Bader charges (12 atoms, 375 k-points): 21 s on 16 vCPUs (AMD EPYC)."]}}